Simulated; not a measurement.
{"formula": "Ba2CuAlF9", "space_group": "P2_1", "property": "relaxed structure and formation energy", "method": {"name": "r²SCAN+U (U = 3 eV on Cu)", "program": "dft", "known_error": "On oxides, oxysalts and halides of mono- and divalent Cu in our tests, each left out of the fit of its elements' energies, it missed measured formation enthalpies by 0.02 eV per atom on average. Its competing phases and elements may have used one too. Put on one zero, their energies agreed within 0.13 meV per atom in nine of ten, but about one magnetic run in fifty ended in another state."}, "notes": ["The hull is built from a list of measured and predicted phases of these elements, in the same method. Most of those were relaxed by a learned potential and then loosely by DFT, which in a few left the potential's cell as it was.", "The energies of the metals with a U, and of O₂, F₂ and Cl₂, each have a shift that is fitted to measured formation enthalpies.", "A label such as Ba1 counts that element's sites, in the structure's order.", "The formation energy is relative to bcc Ba, Cu's fitted energy, fcc Al and F₂'s fitted energy.", "Our list of phases has no other structure of this formula, so none was compared.", "In our tests on five chlorides and bromides, the gap in r²SCAN with a U was up to 1.5 eV too narrow. We have tested no fluoride, whose gap may be several eV too narrow.", "r²SCAN+U can choose the wrong magnetic order, or give one to a crystal that really has none."], "caution": "Some of these results are doubtful; see the notes after them.", "structure": {"cell": {"a": 5.462, "b": 7.324, "c": 9.085, "beta": 91.42}, "sites": [["Ba", "2a", 0.2411, 0, 0.0579], ["Ba", "2a", 0.2451, 0.2257, 0.583], ["Cu", "2a", 0.2516, 0.5201, 0.2338], ["Al", "2a", 0.2622, 0.7064, 0.6705], ["F", "2a", 0.0133, 0.6845, 0.1725], ["F", "2a", 0.0321, 0.8895, 0.6493], ["F", "2a", 0.0221, 0.5416, 0.6737], ["F", "2a", 0.2009, 0.3569, 0.062], ["F", "2a", 0.2547, 0.6944, 0.469], ["F", "2a", 0.2848, 0.7266, 0.8626], ["F", "2a", 0.4965, 0.3856, 0.3497], ["F", "2a", 0.502, 0.0369, 0.3317], ["F", "2a", 0.4935, 0.1831, 0.8302]], "relaxed_in": "r²SCAN+U (U = 3 eV on Cu)", "before_relaxation": {"source": "a calculated one from the Materials Project", "space_group": "P2_1", "cell": {"a": 5.494, "b": 7.446, "c": 9.418, "beta": 90.91}, "sites": [["Ba", "2a", 0.2382, 0, 0.055], ["Ba", "2a", 0.248, 0.2283, 0.5884], ["Cu", "2a", 0.247, 0.5089, 0.232], ["Al", "2a", 0.2693, 0.7039, 0.6766], ["F", "2a", 0.0156, 0.6825, 0.173], ["F", "2a", 0.0319, 0.8862, 0.659], ["F", "2a", 0.0347, 0.5375, 0.694], ["F", "2a", 0.1928, 0.356, 0.0521], ["F", "2a", 0.2424, 0.6887, 0.4818], ["F", "2a", 0.3097, 0.7345, 0.8618], ["F", "2a", 0.4915, 0.3815, 0.357], ["F", "2a", 0.4931, 0.0344, 0.33], ["F", "2a", 0.4953, 0.164, 0.8279]]}}, "values": {"formation_energy_eV_per_atom": -3.607, "energy_above_hull_meV_per_atom": 16, "band_gap_eV": 2.58, "gap_is_direct": true, "least_direct_gap_eV": 2.58, "density_g_per_cm3": 4.9, "volume_Å3_per_atom": 13.98, "magnetic_order": "ferromagnetic", "kind_of_order_is_decided_in_this_method": false, "net_moment_μB_per_formula_unit": 1.0, "dimensions_of_bonding": 3, "is_polar": true, "nearest_neighbours_Å": {"Al–F": 1.75, "Cu–F": 1.85, "Ba–F": 2.61}, "neighbours": {"Ba1": "12 F at 2.62 to 3.43 Å [1 more F at 3.94 Å]", "Ba2": "12 F at 2.61 to 3.04 Å [1 more F at 3.59 Å]", "Cu": "6 F (5 at 1.85 to 2.13 and 1 at 2.49 Å) [CuF₆ octahedron, uneven bonds, angles 78 to 103°]", "Al": "6 F at 1.75 to 1.87 Å [AlF₆ octahedron, angles 86 to 94°]", "F1 and F9": "1 Cu at 1.85 to 1.94 Å and 3 Ba at 2.61 to 2.91 Å", "F2 and F7": "1 Al at 1.84 to 1.87 Å, 1 Cu at 1.95 to 2.13 Å (Al–F–Cu 141°) and 2 Ba at 2.80 to 2.92 Å", "F3 and F8": "1 Al at 1.78 to 1.79 Å and 3 Ba at 2.75 to 3.04 Å", "F4": "1 Cu at 1.98 Å and 3 Ba (1 at 2.62, 1 at 2.83 and 1 at 3.43 Å)", "F5": "1 Al at 1.83 Å, 1 Cu at 2.49 Å and 2 Ba at 2.77 and 2.79 Å", "F6": "1 Al at 1.75 Å and 2 Ba at 2.69 and 3.14 Å"}, "shortest_distances_of_other_pairs_Å": {"Ba–Cu": 3.52, "Ba–Al": 3.56, "Cu–Al": 3.6}, "lowest_mixture_of_other_formulas": [{"formula": "Ba3Al2F12", "space_group": "Pnnm", "share_of_atoms": 0.654, "formation_energy_eV_per_atom": -4.122, "structure_is_from": "the Materials Project"}, {"formula": "Ba6Cu11F34", "space_group": "P-1", "share_of_atoms": 0.245, "formation_energy_eV_per_atom": -2.725, "structure_is_from": "the Materials Project"}, {"formula": "Ba2Cu5F14", "space_group": "C2/c", "share_of_atoms": 0.101, "formation_energy_eV_per_atom": -2.567, "structure_is_from": "the Materials Project"}], "energy_above_that_mixture_meV_per_atom": 16}, "notes_on_the_results": {"notes": ["DFT reaches this structure both by itself and after a learned potential has taken the relaxation's first steps. No distortion of lower symmetry was looked for, except any that an order of spins or orbitals brings, so the crystal may be unstable against one.", "Another state ties with parallel spins, which are shown by convention.", "The lowest orders that were compared lie within 1 meV per magnetic atom of each other, so in this method the crystal would order only below about 10 K, if at all, unless other pairs of spins couple more strongly.", "The magnetic order is undecided, since the lowest states are too close to rank with confidence.", "The gap depends on the order: in r²SCAN+U and on the same k-points, another state, with opposed spins and no net moment, has a gap that is 0.11 eV wider.", "Occupations of the d shells' natural orbitals, out of 1 for each spin, with U = 3 eV on Cu: Cu, majority 1.00 × 3, 0.99 × 2 and minority 1.00 × 3, 0.99, 0.20.", "The electrons with a U may settle in several states, and this is the lowest that a search found in this cell.", "The band gap is direct, at the zone-boundary point k = (0.5, 0, −0.5). Both edges of the gap belong to the minority spin. The valence bands are as high at Γ, to within 0.01 eV. Here k is in the reciprocal axes of the conventional cell."]}, "run_times": {"relaxation_and_ground_state": ["The learned potential PET-MAD, first guess at the structure, which DFT may not use (26 atoms): 23 s on 4 vCPUs (AMD EPYC).", "r²SCAN+U single point, 17 runs (spin-polarised): from 21 s (26 atoms, 36 k-points) to 2.2 min (52 atoms, 60 k-points) on 16 vCPUs (AMD EPYC), summing to 10 min.", "r²SCAN+U single point, 5 runs (26 atoms): from 29 s (36 k-points, light settings) to 62 s (24 k-points, spin-polarised) on 4 vCPUs (AMD EPYC), summing to 3.9 min.", "r²SCAN+U search for the lowest filling of the orbitals, 3 runs (26 atoms, 8 k-points, spin-polarised, light settings): 37 s to 3.6 min each on 4 vCPUs (AMD EPYC), summing to 7.7 min.", "r²SCAN+U relaxation, 2 runs (26 atoms, spin-polarised): 37 s (24 k-points, 8 steps) and 62 s (36 k-points, 10 steps) on 16 vCPUs (AMD EPYC).", "r²SCAN+U single point with band energies, 3 runs (26 atoms, 120 k-points, spin-polarised): from 59 s (bands at 20 k-points) to 90 s (bands at 70 k-points) on 16 vCPUs (AMD EPYC), summing to 3.9 min.", "Together these used 5.0 vCPU-hours."]}}